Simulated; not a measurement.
{"formula": "Ti2Cr4Si3C3", "space_group": "C2/c", "property": "relaxed structure and formation energy", "method": {"name": "r²SCAN", "program": "dft", "known_error": "On magnetic metals in our tests, it missed measured formation enthalpies by 0.08 eV per atom and volumes by 2% on average. Its competing phases and elements may have used any of our builds. Put on one zero, their energies agreed within 0.13 meV per atom in nine of ten, but about one magnetic run in fifty ended in another state."}, "notes": ["The hull is built from a list of measured and predicted phases of these elements, in the same method. Most of those were relaxed by a learned potential and then loosely by DFT, which in a few left the potential's cell as it was.", "In our tests the cohesive energies of 22 transition metals missed by 0.4 eV per atom on average, and a compound carries its elements' errors in proportion.", "The states at the Fermi level are averaged over about 0.1 eV.", "A label such as Cr1 counts that element's sites, in the structure's order.", "Our list of phases has no other structure of this formula, so none was compared.", "r²SCAN puts the magnetic metals Cr, Fe and Co too low in energy beside many of their compounds, so one that has been made can seem unstable, most of all where that element is among its competing phases. In our tests, the formation energies of CoSb, Co₂P, Zr₂Co, HfCo₂, FeGe, FeSi and Cr₃Si lay about 0.1 to 0.2 eV per atom above measured ones, but those of Pt's alloys with Cr or Fe (CrPt₃, FePt, FePt₃ and Fe₃Pt) lay about as far below.", "r²SCAN can give a metal moments that are too large, or that the real one lacks, and can choose the wrong order."], "values": {"formation_energy_eV_per_atom": -0.389, "energy_above_hull_meV_per_atom": 86, "cohesive_energy_eV_per_atom": 5.4, "band_gap_eV": 0.0, "states_at_fermi_level_per_eV_per_atom": 0.46, "unenhanced_sommerfeld_coefficient_mJ_per_K2_per_mol_of_atoms": 1.1, "density_g_per_cm3": 5.25, "volume_Å3_per_atom": 11.18, "magnetic_order": "antiferromagnetic", "kind_of_order_is_decided_in_this_method": true, "net_moment_μB_per_formula_unit": 0.0, "dimensions_of_bonding": 3, "is_polar": false, "nearest_neighbours_Å": {"Cr–C": 1.96, "Ti–C": 2.13, "Cr–Si": 2.51}, "neighbours": {"Ti": "3 C (2 at 2.13 and 1 at 2.14 Å), 3 Si (1 at 2.73, 1 at 2.75 and 1 at 2.76 Å), 8 Cr at 2.87 to 2.94 Å and 2 Ti at 3.10 and 3.47 Å [3 more Si at 3.38 to 3.41 Å]", "Cr1 and Cr2": "3 C at 1.96 to 1.99 Å, 3 Si at 2.51 to 2.53 Å, 5 Cr at 2.66 to 2.93 Å and 4 Ti at 2.87 to 2.94 Å", "Si1 and Si2": "4 Cr at 2.51 to 2.53 Å, 4 Si at 2.61 Å and 2 Ti at 2.73 to 2.76 Å", "C1 and C2": "4 Cr at 1.96 to 1.99 Å and 2 Ti at 2.13 to 2.14 Å [CCr₄Ti₂ octahedron, angles 84 to 96°]"}, "lowest_mixture_of_other_formulas": [{"formula": "TiC", "space_group": "Fm-3m", "share_of_atoms": 0.333, "formation_energy_eV_per_atom": -0.98, "structure_is_from": "the Materials Project"}, {"formula": "Cr5Si3", "space_group": "P6_3/mcm", "share_of_atoms": 0.333, "formation_energy_eV_per_atom": -0.216, "structure_is_by_analogy": true}, {"formula": "SiC", "space_group": "P6_3mc", "share_of_atoms": 0.167, "formation_energy_eV_per_atom": -0.3, "structure_is_from": "the Materials Project"}, {"formula": "Cr3Si", "space_group": "Pm-3n", "share_of_atoms": 0.167, "formation_energy_eV_per_atom": -0.161, "structure_is_from": "the Materials Project"}], "energy_above_that_mixture_meV_per_atom": 86}, "structure": {"cell": {"a": 8.731, "b": 5.042, "c": 12.539, "beta": 103.56}, "sites": [["Ti", "8f", 0.0462, 0.0822, 0.8925], ["Cr", "8f", 0.1114, 0.413, 0.0843], ["Cr", "8f", 0.2236, 0.4176, 0.4156], ["Si", "4e", 0, 0.4918, 0.25], ["Si", "8f", 0.2108, 0.1259, 0.2496], ["C", "4c", 0.25, 0.25, 0], ["C", "8f", 0.0832, 0.2495, 0.5]], "relaxed_in": "r²SCAN", "before_relaxation": {"source": "a calculated one from the Open Quantum Materials Database", "space_group": "C2/c", "cell": {"a": 8.713, "b": 5.041, "c": 12.476, "beta": 103.48}, "sites": [["Ti", "8f", 0.0465, 0.0832, 0.89], ["Cr", "8f", 0.1102, 0.4119, 0.083], ["Cr", "8f", 0.2251, 0.4174, 0.417], ["Si", "4e", 0, 0.4908, 0.25], ["Si", "8f", 0.2108, 0.1243, 0.2491], ["C", "4c", 0.25, 0.25, 0], ["C", "8f", 0.0834, 0.2501, 0.5]]}}, "notes_on_the_results": {"notes": ["DFT reaches this structure both by itself and after a learned potential has taken the relaxation's first steps. No distortion of lower symmetry was looked for, except any that an order of spins or orbitals brings, so the crystal may be unstable against one.", "Through its 3 C, Ti shares edges with 1 Ti and 2 Cr, and corners with 1 Ti (Ti–C–Ti 180°) and 8 Cr. Through its 3 C, each Cr shares edges with 1 Ti and 2 Cr, and corners with 4 Ti and 5 Cr (Cr–C–Cr 94 to 180°). That count leaves out Si.", "The formation energy is relative to ω-Ti (lower in r²SCAN than its usual form), antiferromagnetic bcc Cr, diamond Si and graphite.", "The Cr₅Si₃ in the mixture lies 29 meV per atom below a measured form, which is in space group I4/mcm (COD 1527284)."]}, "run_times": {"relaxation_and_ground_state": ["The learned potential PET-OMat, first guess at the structure, which DFT may not use (24 atoms): 12 s on 4 vCPUs (AMD EPYC).", "r²SCAN single point, 3 runs (24 atoms, 36 k-points, spin-polarised): 17 to 41 s each on 4 vCPUs, summing to 95 s.", "r²SCAN single point, 69 runs: from 9 s (24 atoms, 144 k-points, light settings) to 89 s (24 atoms, 144 k-points, spin-polarised, light settings) on 16 vCPUs, summing to 45 min.", "r²SCAN relaxation, 8 runs (24 atoms, spin-polarised): from 25 s (54 k-points, 7 steps) to 1.8 min (160 k-points, 11 steps) on 16 vCPUs (AMD EPYC), summing to 10 min.", "r²SCAN single point (24 atoms, 144 k-points, spin-polarised, light settings): 49 s on 16 vCPUs (AMD EPYC).", "r²SCAN single point with band energies (24 atoms, 336 k-points, bands at 233 k-points, spin-polarised): 1.7 min on 16 vCPUs (AMD EPYC).", "Together these used 15 vCPU-hours."]}}